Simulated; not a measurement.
{"formula": "LaRh2Bi3", "space_group": "Pmc2_1", "property": "band gap", "method": {"name": "HSE06, without phonons or spin–orbit coupling", "program": "dft", "known_error": "In our tests HSE06 closed several narrow gaps, of up to 0.3 eV, and an optical one of 0.75 eV. A zero can also be false where the real crystal has a lower symmetry."}, "structure": {"cell": {"a": 4.646, "b": 8.437, "c": 7.447}, "sites": [["La", "2a", 0, 0.0713, 0], ["Rh", "2a", 0, 0.3296, 0.2322], ["Rh", "2b", 0.5, 0.158, 0.717], ["Bi", "2a", 0, 0.3418, 0.6268], ["Bi", "2b", 0.5, 0.1641, 0.3339], ["Bi", "2b", 0.5, 0.3874, 0.9821]], "relaxed_in": "r²SCAN", "starting_structure": "a calculated one from the Alexandria database"}, "values": {"band_gap_eV": 0.0, "band_gap_with_spin_orbit_eV": null}, "ground_state": {"method": "r²SCAN", "program": "dft", "energy_above_hull_meV_per_atom": 101, "band_gap_eV": 0.0, "band_gap_with_spin_orbit_eV": 0.0, "magnetic_order": "none"}, "notes_on_the_results": {"notes": ["HSE06 with spin–orbit coupling wasn't run, since so plain a metal would have no gap with it either."]}, "run_times": {"this_property": ["HSE06 single point with band energies (12 atoms, 54 k-points, bands at 15 k-points): 68 s on 16 vCPUs (Intel Xeon)."]}}